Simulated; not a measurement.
{"formula": "AgGaS2", "space_group": "I-42d", "property": "band gap under pressure", "method": {"name": "r²SCAN, from cells of slightly less and more volume with the shape and atoms relaxed, at 0 K", "program": "dft", "known_error": "In our tests of r²SCAN on nine mostly stiff crystals without moments, the gap's dE/d ln V was on average 1.0 eV from the measured one and its dE/dP 7 meV per GPa, though a soft crystal's error per GPa can be many times that."}, "notes": ["The remaining notes are on the crystal's structure and ground state.", "r²SCAN puts Cu's and Ag's filled d levels too high, so such a compound's gap is typically 0.6 to 1.1 eV too narrow, and can close."], "values": {"gap_slope_with_pressure_meV_per_GPa": 46.8, "gap_slope_with_log_volume_eV": -3.2, "least_direct_gap_slope_with_log_volume_eV": -3.2, "hydrostatic_bulk_modulus_GPa": 68.4}, "measured": ["The measured bulk modulus is 60 ± 8 GPa, by high-pressure x-ray diffraction (Werner et al., Physical Review B, 1981).", "Crystals usually soften as they warm, so a modulus that is measured at room temperature tends to lie below the true one at 0 K.", "Measured: bulk modulus 66.8 GPa."], "structure": {"cell": {"a": 5.756, "c": 10.392}, "sites": [["Ag", "4a", 0, 0, 0], ["Ga", "4b", 0, 0, 0.5], ["S", "8d", 0.2893, 0.25, 0.125]], "relaxed_in": "r²SCAN", "starting_structure": "a calculated one from the Materials Project"}, "ground_state": {"method": "r²SCAN", "program": "dft", "energy_above_hull_meV_per_atom": 0, "band_gap_eV": 1.57, "magnetic_order": "none"}, "notes_on_the_results": {"notes": ["With 2% less and more volume (steps of 0.02 in ln V), and the shape and atoms relaxed, the pressure changes by +1.43 and −1.30 GPa, which is a bulk modulus of 68.4 GPa. Each 1% of volume changes a by 0.28% and c by 0.44%.", "The r²SCAN gap changes by +65 meV when squeezed and by −63 meV when stretched, so dE/d ln V is −3.20 eV and dE/dP is 46.8 meV per GPa.", "The gap stays direct, so the least direct gap has nearly the same slope.", "The remaining notes are on the crystal's structure and ground state.", "The crystal's relaxation began in space group Cc with 8 atoms in the primitive cell, and ended within 0.03 Å of the higher symmetry of space group I-42d."]}, "run_times": {"this_property": ["r²SCAN relaxation in a fixed cell, 9 runs (8 atoms, 245 k-points): from 7 s (1 step) to 49 s (4 steps) on 16 vCPUs, summing to 3.0 min.", "r²SCAN single point with band energies, 3 runs (8 atoms, 60 k-points, bands at 73 k-points): 13 to 14 s each on 4 vCPUs (AMD EPYC), summing to 40 s.", "Together these used 51 vCPU-minutes."]}}